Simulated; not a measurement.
{"formula": "PrScO3", "space_group": "Pnma", "property": "relaxed structure and ground state", "method": {"name": "RPBE", "program": "our DFT code", "in_general": "The crystal is relaxed with density functional theory in our DFT code, a plane-wave PAW code, using RPBE, a GGA functional, with spin. DFT starts from a learned potential's guess (PET-MAD or PET-OMat) where that lies near the starting structure, and from the starting structure too where the guess goes far. A few collinear magnetic orders are tried wherever a moment survives, and the relaxation keeps the starting symmetry unless such an order lowers it. All this is at 0 K, for perfectly ordered crystals, without zero-point energy, spin–orbit coupling, a Hubbard U or long-range dispersion forces.", "caveats": ["Holding 4f in the core can leave false steps in formation energy against La and Lu, which keep it in the valence. We haven't measured them in RPBE. A frozen 4f shell overstates the lanthanides' contraction. In our r²SCAN tests against measured cells, insulators' volumes were typically 2% too large with Pr or Nd and 1 to 2% too small with Dy to Tm, against 0.5% too large with Y, La or Lu.", "Our PAW files hold the 4f electrons of Pr in the core, as those of a trivalent ion, so its 4f moments and levels are left out unless a method treats that shell by name."]}, "notes": ["Pr is calculated as trivalent, with its 4f electrons held in the core, so their moment and levels are left out. Its PAW file is pslibrary's, regenerated by Quantum ESPRESSO 7.5's atomic code with an added f projector that was set by agreement with VASP.", "Holding 4f in the core can leave false steps in formation energy against La and Lu, which keep it in the valence. We haven't measured them in RPBE. A frozen 4f shell overstates the lanthanides' contraction. In our r²SCAN tests against measured cells, insulators' volumes were typically 2% too large with Pr or Nd and 1 to 2% too small with Dy to Tm, against 0.5% too large with Y, La or Lu."], "structure": {"cell": {"a": 5.896, "b": 8.195, "c": 5.687}, "sites": [["Pr", "4c", 0.0535, 0.25, 0.4843], ["Sc", "4a", 0, 0, 0], ["O", "4c", 0.4608, 0.25, 0.6068], ["O", "8d", 0.2019, 0.557, 0.7017]], "relaxed_in": "RPBE", "starting_structure": "a measured one from the Crystallography Open Database", "before_relaxation": {"space_group": "Pnma", "cell": {"a": 5.78, "b": 8.025, "c": 5.608}, "sites": [["Pr", "4c", 0.0507, 0.25, 0.4879], ["Sc", "4a", 0, 0, 0], ["O", "4c", 0.4605, 0.25, 0.6052], ["O", "8d", 0.1992, 0.5555, 0.6977]]}}, "values": {"volume_Å3_per_atom": 13.74, "density_g_per_cm3": 5.65, "formation_energy_eV_per_atom": -3.252, "band_gap_eV": 4.31, "least_direct_gap_eV": 4.31, "magnetic_order_without_4f_moments": "none"}, "measured": ["Measured at 298 K: a = 5.780 Å, b = 8.025 Å and c = 5.608 Å (Gesing et al., Zeitschrift für Kristallographie - New Crystal Structures 224, 365, 2009; COD 8103032). The relaxed volume is 5.6% larger. In the measured cell, the relaxed fractional coordinates put every atom within 0.03 Å of its measured place."], "notes_on_the_results": {"notes": ["Relaxed PrScO₃: space group Pnma, 20 atoms in the primitive cell, 13.74 Å³ per atom, 5.65 g/cm³", "Neighbours: Pr has 8 O at 2.39 to 2.94 Å [1 more O at 3.41 Å]. Sc has 6 O (2 at 2.12 and 4 at 2.15 Å) [ScO₆ octahedron]. O1 has 2 Sc at 2.15 Å (145° apart) and 2 Pr at 2.39 and 2.50 Å. O2 has 2 Sc at 2.12 and 2.15 Å (147° apart) and 3 Pr (1 at 2.43, 1 at 2.68 and 1 at 2.94 Å). The shortest Pr–Sc distance is 3.34 Å and Pr–Pr 3.97 Å.", "Formation energy: −3.252 eV per atom, from double hcp Pr (space group P6_3/mmc), hcp Sc (space group P6_3/mmc, ferromagnetic in RPBE, unlike the real metal) and O₂ molecules.", "Magnetism: no moments survive from a start with parallel spins. Pr's 4f moment is left out, since its 4f electrons are held in the core.", "Band gap (RPBE): 4.31 eV, direct, at Γ."]}, "run_times": {"this_calculation": ["Our DFT code, RPBE single point, 2 runs (20 atoms): 24 s (150 k-points) and 25 s (36 k-points, spin-polarised) on 4 vCPUs (Intel Xeon).", "Our DFT code, RPBE relaxation (20 atoms, 36 k-points, 6 steps): 59 s on 4 vCPUs (Intel Xeon).", "Our DFT code, RPBE single point with band energies (20 atoms, 36 k-points, bands at 72 k-points): 7 s on 16 vCPUs (AMD EPYC).", "Our DFT code, RPBE single point with band energies (20 atoms, 36 k-points, bands at 4 k-points): 10 s on 4 vCPUs (Intel Xeon).", "Together these used 9.7 vCPU-minutes."]}}